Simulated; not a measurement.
{"formula": "K2C3O3N3H", "space_group": "Cmcm", "property": "lattice thermal conductivity", "of": {"temperature_K": 300}, "method": {"name": "the phonons' Boltzmann equation with three-phonon, four-phonon and isotope scattering, and wave-like tunnelling between branches, on forces from r²SCAN", "program": "The DFT code, phono3py 4.13 and FourPhonon 1.3, with our own scripts for the force constants", "known_error": "In our tests near 300 K, some in PBEsol, crystals that were too anharmonic for this method or had imaginary modes came out at 0.3 to 4 times the measured value."}, "notes": ["An element's sites are numbered in the order in which the structure lists them.", "Wavevectors q are in the reciprocal axes of the conventional cell.", "The remaining notes are on the crystal's structure and ground state.", "The gap in r²SCAN is typically 20 to 30% too narrow, by our tests."], "caution": "Some of these results are doubtful; see the notes after them.", "values": {"conductivity_W_per_m_K": null}, "structure": {"cell": {"a": 13.087, "b": 6.631, "c": 6.84}, "sites": [["K", "8e", 0.177, 0, 0], ["C", "4c", 0, 0.2455, 0.25], ["C", "8g", 0.0926, 0.5415, 0.25], ["O", "4c", 0, 0.0535, 0.25], ["O", "8g", 0.1726, 0.6467, 0.25], ["N", "4c", 0, 0.6402, 0.25], ["N", "8g", 0.0926, 0.3396, 0.25], ["H", "4c", 0, 0.794, 0.25]], "relaxed_in": "r²SCAN", "starting_structure": "a measured one from the Crystallography Open Database"}, "ground_state": {"method": "r²SCAN", "program": "dft", "energy_above_hull_meV_per_atom": 0, "magnetic_order": "none"}, "notes_on_the_results": {"notes": ["The conductivity isn't settled, since the calculation gives its phonons a mean width of 9.0% of their frequencies, which is too wide for the method, whose limit is 8%. That width may be the method's error, since the crystal has stiff bonds, with phonons up to 3378 cm⁻¹, and where such bonds swing, as in a molecular ion, this method can overstate four-phonon scattering. Without four-phonon scattering, whose calculated rates are unsure once they are so high, the mean width would be 4.5%. The fitted force constants give no imaginary phonon.", "The solution itself came to 1.03 W/(m K), as a mean over directions. That and the figures below may be far off, and count as no values. In our tests, crystals that were too anharmonic mostly came out at 0.4 to 0.9 times their measured conductivities, but CuI at 4 times. The force constants were fitted to the forces in 58 randomly displaced supercells, with Born charges found by perturbation theory with r²SCAN.", "By direction, the solution came to 0.94 W/(m K) along a, 1.30 along b and 0.84 along c.", "The heat capacity is 1.85 MJ/(m³ K). In displacements as large as classical thermal motion's, the cubic forces are 13% of the harmonic ones. The strongest bonds set that figure, which says little of a loosely held atom. Over all the modes, most of which carry little heat, the phonons' widths are on average 9.0% of their frequencies, and would be 4.5% without four-phonon scattering. Four-phonon collisions make 27% of the scattering of those that carry the heat.", "Half of the heat is carried by phonons below 60 cm⁻¹, and nine tenths below 185, in a spectrum that reaches 3378 and whose widest gap runs from 1675 to 3346. Half is carried by free paths of over 3.7 nm, in modes that hold 1.7% of the heat capacity. Half is carried by phonons that are faster than 2.7 km/s, and half by those that live longer than 1.4 ps. These medians follow whichever modes still carry the heat, so more scattering can raise them.", "By frequency, in steps of 100 cm⁻¹ from zero, the shares of the heat are 76, 14, 1, 0, 1 and 4%, with 3% above 600. By branch, counted from the lowest at each wavevector, the first 6 carry 15, 25, 20, 3, 3 and 1%, and the other 66 together 32%.", "These are the 8 modes with the largest shares of the heat on this mesh of 294 wavevectors, each with its number of equivalent wavevectors, its frequency, speed and lifetime, and their joint share: branch 3 at q = (0, 0, 1/7), ×2, 28 cm⁻¹, 3.9 km/s, 9.7 ps, 3.4%; branch 2 at q = (0, 1/7, 1/7), ×4, 28 cm⁻¹, 3.8 km/s, 5.5 ps, 3.2%; branch 3 at q = (0, 1/7, 1/7), ×4, 53 cm⁻¹, 6.5 km/s, 1.8 ps, 3.0%; branch 2 at q = (1/3, 0, 0), ×2, 25 cm⁻¹, 2.9 km/s, 12 ps, 3.0%; branch 2 at q = (0, 1/7, 0), ×2, 21 cm⁻¹, 2.8 km/s, 14 ps, 2.7%; branch 2 at q = (1/3, 0, 1/7), ×4, 30 cm⁻¹, 2.8 km/s, 6.2 ps, 2.3%; branch 3 at q = (1/3, 1/7, 1/7), ×8, 64 cm⁻¹, 4.7 km/s, 1.3 ps, 2.2%; branch 3 at q = (1/3, 0, 0), ×2, 49 cm⁻¹, 4.8 km/s, 2.9 ps, 2.1%. The modes nearest Γ also stand for the longer waves that the mesh misses, so their shares, and those of the lowest frequencies, depend on the mesh. The four-phonon rates are sampled at random, so the lifetime and share of a mode that is scattered mostly that way can be far off.", "It would be 32% higher without four-phonon scattering, 1% higher with one isotope of each element, and the same by relaxation times. Tunnelling between modes gives 34% of it, or 0.35 W/(m K), which is left out of the shares of the heat above. Our own correction for the longest sound waves, which phono3py's mesh samples poorly, gives 9% of the conductivity. In grains of 100 nm, whose walls scatter every phonon, it is 0.97 W/(m K), or 94% as much. That includes 0.35 W/(m K) of tunnelling, which was calculated again with the walls' scattering added to the modes' widths. Of the heat in those grains, tunnelling aside, half is carried below 62 cm⁻¹ and nine tenths below 238, and the lowest three branches carry 58%. With tunnelling, the conductivity within such a grain is 0.89 W/(m K) along a, 1.25 along b and 0.78 along c. Tunnelling isn't calculated again for the mean values without four-phonon scattering and with one isotope of each element, but is held at 0.35 W/(m K).", "By the fitted force constants, the lowest optical mode at Γ is 68 cm⁻¹, moving the atoms mostly along b, with 37% of its kinetic energy on O (24% on O2 and 12% on O1), 33% on N (22% on N2 and 11% on N1) and 28% on C (18% on C2); and the lowest mode of the waves that double the cell, at q = (1/2, 1/2, 0), is 23 cm⁻¹, moving the atoms mostly along c, with 40% of its kinetic energy on O (31% on O1), 40% on K and 11% on N. Under 40 cm⁻¹ the fit can be off by tens of cm⁻¹, and can hide a weak instability. A mode can be low because its atoms are heavy, so these shares needn't show which atom is held most loosely.", "At 300 K its phonons are strongly damped. Heat then also shifts their frequencies, which is left out, and can change the value by a third or more. The widths and the four-phonon share may be too high, and the conductivity too low, since the crystal has stiff bonds, with phonons up to 3378 cm⁻¹, and where such bonds swing, as in a molecular ion, this method can overstate four-phonon scattering. Hydrogen's zero-point motion is large, and its effect on the force constants is left out. In our test, r²SCAN gave LiH 1.5 times its measured conductivity, and NaH 3 times a pressed pellet's.", "In its harmonic spectrum, by frozen waves, a mode at Γ or on the zone's boundary is too soft, beside the calculation's noise, to be sure of its frequency or that it's real."]}, "run_times": {"this_property": ["Drawing of randomly displaced supercells: 3 s on 4 vCPUs (AMD EPYC).", "r²SCAN single point, 62 runs: from 6 s (72 atoms, 4 k-points) to 20 s (120 atoms, 2×2×2 k-mesh) on 16 vCPUs, summing to 11 min.", "r²SCAN DFPT permittivity and Born charges with their ground state (24 atoms, 36 k-points, further k-points of its own for the field's response): 11 s on 16 vCPUs (AMD EPYC).", "phono3py and FourPhonon, phonon Boltzmann transport with three-phonon scattering and randomly sampled four-phonon processes, after a fit of force constants to given forces (24 atoms, 294 three-phonon q-points): 4.2 min on 16 vCPUs (Intel Xeon).", "Together these used 4.0 vCPU-hours."]}}